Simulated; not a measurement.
{"formula": "Zr2PdPtCu2Al2", "space_group": "P-4m2", "property": "orbital make-up of the electronic states", "method": {"name": "r²SCAN, with Löwdin's projections of the states", "program": "our DFT code", "known_error": "In our tests on 61 crystals, our DFT code and VASP agreed within 0.05 eV on a centre and 1 point on a share nine times in ten, but another choice of orbitals often changes a share by 10 to 60% of itself, and typically moves a centre by 0.1 eV, or by 0.3 for an early metal's d and 0.7 for a metal's p."}, "notes": ["Our DFT code projects the states on free atoms' orbitals, made orthogonal by Löwdin's method, and our own script averages over energy, so counts and shares are approximate.", "A shell's centre is the mean energy of the middle 80% of its filled states, over all its element's atoms, and its marks are the means around their 10% and 90% points. Its count includes its share of the bonds, so a formally empty shell has one too.", "Energies are from the Fermi level, and states are counted down to −12 eV, or −17 for Zr 4d and Al 3p. A shell may have gaps between its marks, so its centre is a mean and needn't be a level. Weight in a distant band can pull a mark far out, and the centre too.", "Densities of states are of both spins, and are converged to about 5%, except beside narrow peaks and in dips. Those at the Fermi level are averaged over about 0.1 eV, so beside a steep edge they take in its tail.", "The rest of the states lies in shells that aren't named, such as most elements' outer s, or in no orbital, as between the atoms. Most metals' empty p shells aren't projected on, so their neighbours' counts and shares take in part of that weight.", "These states are calculated without spin–orbit coupling, which would split Pt 5d."], "values": {"filled_shells": {"Zr 4d": {"electrons_per_atom": 3.2, "centre_eV": -2.72, "lower_mark_eV": -5.7, "upper_mark_eV": -0.3}, "Pd 4d": {"electrons_per_atom": 9.2, "centre_eV": -3.88, "lower_mark_eV": -5.1, "upper_mark_eV": -2.3}, "Pt 5d": {"electrons_per_atom": 8.9, "centre_eV": -4.07, "lower_mark_eV": -5.5, "upper_mark_eV": -2.1}, "Cu 3d": {"electrons_per_atom": 9.7, "centre_eV": -3.23, "lower_mark_eV": -4.2, "upper_mark_eV": -2.2}, "Al 3p": {"electrons_per_atom": 2.6, "centre_eV": -3.18, "lower_mark_eV": -6.0, "upper_mark_eV": -0.5}}, "states_at_the_fermi_level_per_eV_per_atom": 0.37, "mean_states_per_eV_per_atom_in_ranges_from_the_fermi_level": {"−1.5 to 0 eV": 0.58, "−0.3 to 0 eV": 0.54, "0 to 0.3 eV": 0.23, "0 to 1.5 eV": 0.28}, "shares_at_the_fermi_level_percent": {"Zr 4d": 48, "Al 3p": 19, "Cu 3d": 11, "Pt 5d": 8, "Pd 4d": 5, "the rest": 9}, "states_at_the_fermi_level_per_eV_per_atom_of_its_element": {"Zr 4d": 0.71, "Pd 4d": 0.14, "Pt 5d": 0.24, "Cu 3d": 0.16, "Al 3p": 0.28}}, "structure": {"cell": {"a": 4.475, "c": 6.337}, "sites": [["Zr", "2g", 0, 0.5, 0.2497], ["Pd", "1a", 0, 0, 0], ["Pt", "1c", 0.5, 0.5, 0.5], ["Cu", "1b", 0.5, 0.5, 0], ["Cu", "1d", 0, 0, 0.5], ["Al", "2g", 0, 0.5, 0.7507]], "relaxed_in": "r²SCAN", "starting_structure": "a calculated one from the Open Quantum Materials Database"}, "ground_state": {"method": "r²SCAN", "program": "our DFT code", "energy_above_hull_meV_per_atom": 51, "magnetic_order": "none"}, "notes_on_the_results": {"notes": ["Within 1.5 eV of the Fermi level the density of states, per eV and atom and averaged over about 0.1 eV, is highest (0.62) at −1.05 eV. It stays above half of that from −1.78 to +0.08 eV, which reaches beyond those 1.5 eV. Within 1.5 eV of the Fermi level it is lowest (0.16) at +0.30 eV."]}, "run_times": {"this_property": ["Our DFT code, r²SCAN single point with density of states (8 atoms, 384 k-points, 2,475-point k-mesh for the density of states): 26 s on 16 vCPUs (AMD EPYC)."]}}